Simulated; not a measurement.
{"formula": "FeRh4Zn2In", "space_group": "P4/mmm", "property": "magnetocrystalline anisotropy and orbital moments", "method": {"name": "r²SCAN with spin–orbit coupling, in the projected form, by second variation, summed by tetrahedra", "program": "dft", "known_error": "On 20 ferromagnetic metals in our tests, given their measured structures and orders, it had the measured easy direction for 16 and the anisotropy constant within a factor of two for 10, but another order can reverse its sign. r²SCAN has no unique form for spins that can tilt. On 60 random magnets with small cells, in the DFT code but with smearing, older PAW data and coarser k-meshes, the spin–orbit part in its multicollinear form, which we trust less, differed from the projected form's by a median of 21%, and had the other sign for 6. In the projected form, second variation came within 10% of self-consistent runs for 56 of the 58 of those that had both."}, "notes": ["The anisotropy is for 0 K, and includes the dipolar energy. We haven't tested the orbital moments against measurements.", "The remaining notes are on the crystal's structure and ground state.", "r²SCAN puts the magnetic metals Cr, Fe and Co too low in energy beside many of their compounds, so one that has been made can seem unstable, most of all where that element is among its competing phases.", "r²SCAN can give a metal moments that are too large, or that the real one lacks, and can choose the wrong order."], "structure": {"cell": {"a": 4.286, "c": 6.14}, "sites": [["Fe", "1a", 0, 0, 0], ["Rh", "4i", 0, 0.5, 0.2383], ["Zn", "1b", 0, 0, 0.5], ["Zn", "1c", 0.5, 0.5, 0], ["In", "1d", 0.5, 0.5, 0.5]], "relaxed_in": "r²SCAN", "starting_structure": "a calculated one from the Open Quantum Materials Database"}, "values": {"anisotropy_constant_MJ_per_m3": -0.69, "anisotropy_energy_meV_per_magnetic_atom": -0.48, "easy_plane_at_right_angles_to": "c", "direction_is_clear_of_the_k_point_error": true, "field_that_turns_it_out_of_the_plane_T": 3.6, "spin_magnetisation_T": 0.48, "orbital_moments_μB": {"spins along c": {"Fe": 0.062, "Rh": 0.016}, "spins along a": {"Fe": 0.055, "Rh": 0.019}}}, "ground_state": {"method": "r²SCAN", "program": "dft", "energy_above_hull_meV_per_atom": 25, "magnetic_order": "ferromagnetic"}, "notes_on_the_results": {"notes": ["Spin–orbit coupling is added to the collinear state by second variation. In r²SCAN the spin moments within atomic spheres are Fe 3.46, Rh 0.36 μB. The magnetic atoms are taken to be those of Fe.", "The spins lie in the plane at right angles to c. Along c they cost 0.48 meV per magnetic atom more, so K = −0.69 MJ/m³, to within about 0.02 from the k-points and how they are summed.", "In meV per magnetic atom, the energy along a less that along c is made of −0.46 from spin–orbit coupling in second variation with smearing, −0.01 from removing the smearing and −0.02 from the dipolar fields between the atoms (without a sample's shape). Half the change in each element's spin–orbit energy is Fe +0.09, Rh −0.57, Zn +0.03, In +0.02. That splits what two elements cause together equally between them, and would add up to the first part if second order were exact.", "Orbital moments are means over a site's atoms, projected on orthogonalised (Löwdin) atomic orbitals, in second variation, and positive where parallel to the atom's spin.", "As a magnet it has no easy axis, and so no magnetic hardness.", "The dipolar part is summed over the spin density of the run without spin–orbit coupling. It leaves out each atom's field on itself, taking an atom to be all the points that lie nearest to it.", "In its projected form, r²SCAN sees the spin density only along the direction that is being tested, so a tilt of the spins away from that direction has no exchange field.", "The finest k-mesh has 3,456 points. The directions' energies are summed on it by tetrahedra, which have no smearing but converge more slowly with the k-mesh. The density, the spin and orbital moments and the elements' shares have a Gaussian smearing of 0.1 eV. The PAW data and the cutoff, of 561 eV, are the defaults of the DFT code."]}, "run_times": {"this_property": ["r²SCAN single point (8 atoms, 432 k-points, spin-polarised): 40 s on 4 vCPUs (Intel Xeon).", "NumPy and SciPy, dipolar sum over the spin density: 6 s on 4 vCPUs (Intel Xeon).", "r²SCAN single point with force-theorem magnetic anisotropy, continued from the converged state (8 atoms, 432 k-points, 3,456-point k-mesh for the non-self-consistent bands, spin-polarised): 6.2 min on 4 vCPUs (Intel Xeon).", "Together these used 28 vCPU-minutes."]}}